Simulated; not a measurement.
{"series": "Loss of Me from MMe3F as a radical, in the gas", "what_changes": "the central atom, M", "about": "These values are gathered from the members' own records, and the series may have further members that aren't given here. A pair of members is compared in the methods that have both. The methods disagree on it if two put it in opposite orders, each by more than any stated margin, and it's otherwise too close to tell if one is within that margin. Signs are counted likewise. A percentage is null where the mean size is within the margin. Agreement between methods doesn't show that they're right.", "quantities": [{"quantity": "the reaction's enthalpy at 298 K, in kJ/mol", "methods_and_checks": ["Single points, in Gaussian bases, on PBE0-D3(BJ) structures, with shared vibrational and spin–orbit terms. CCSD(T) is in a triple-zeta basis, with MP2's correction to quadruple zeta. A member may never have been made. The check that follows covers only the members that are marked as within it. On 36 measured main-group bond enthalpies (nearly all to H, halogens or alkyls, and none of them to Ga or In), ωB97M-V is off by a mean of 10 kJ/mol (3.1%), and passes the marks that were set beforehand."], "members": [{"member": "SiMe3F", "note": "It's within the check.", "ωB97M-V": 406.4, "PBE0-D3(BJ)": 384.0, "r²SCAN-D4": 368.7, "ωB97M(2)": 404.2, "CCSD(T)": 396.6}, {"member": "GeMe3F", "note": "It's within the check.", "ωB97M-V": 340.3, "PBE0-D3(BJ)": 332.5, "r²SCAN-D4": 315.2, "ωB97M(2)": 348.0, "CCSD(T)": 346.0}, {"member": "SnMe3F", "note": "It's within the check.", "ωB97M-V": 293.2, "PBE0-D3(BJ)": 283.7, "r²SCAN-D4": 264.0, "ωB97M(2)": 298.0, "CCSD(T)": 295.0}], "agreement": {"margin": 4.0, "all methods": {"on_each_member's_sign": {"agree": 3, "disagree": 0}, "on_each_pair's_order": {"agree": 3, "disagree": 0}}, "PBE0-D3(BJ) against ωB97M-V": {"on_each_member's_sign": {"agree": 3, "disagree": 0}, "on_each_pair's_order": {"agree": 3, "disagree": 0}, "mean_difference": -13.2, "mean_absolute_difference_as_percent_of_the_mean_size": 3.8, "mean_absolute_difference_in_changes_between_members_as_percent_of_their_mean_size": 12.9}, "r²SCAN-D4 against ωB97M-V": {"on_each_member's_sign": {"agree": 3, "disagree": 0}, "on_each_pair's_order": {"agree": 3, "disagree": 0}, "mean_difference": -30.7, "mean_absolute_difference_as_percent_of_the_mean_size": 8.8, "mean_absolute_difference_in_changes_between_members_as_percent_of_their_mean_size": 11.1}, "ωB97M(2) against ωB97M-V": {"on_each_member's_sign": {"agree": 3, "disagree": 0}, "on_each_pair's_order": {"agree": 3, "disagree": 0}, "mean_difference": 3.43, "mean_absolute_difference_as_percent_of_the_mean_size": 1.4, "mean_absolute_difference_in_changes_between_members_as_percent_of_their_mean_size": 8.7}, "CCSD(T) against ωB97M-V": {"on_each_member's_sign": {"agree": 3, "disagree": 0}, "on_each_pair's_order": {"agree": 3, "disagree": 0}, "mean_difference": -0.767, "mean_absolute_difference_as_percent_of_the_mean_size": 1.7, "mean_absolute_difference_in_changes_between_members_as_percent_of_their_mean_size": 13.7}}}, {"quantity": "the length of the bond that breaks, in Å", "methods_and_checks": ["Relaxed in PBE0-D3(BJ), in the DFT code. On 33 measured gas-phase bond lengths, PBE0-D3(BJ) is off by a mean of 0.009 Å (0.5%), and passes the marks that were set beforehand."], "members": [{"member": "SiMe3F", "PBE0-D3(BJ)": 1.86}, {"member": "GeMe3F", "PBE0-D3(BJ)": 1.936}, {"member": "SnMe3F", "PBE0-D3(BJ)": 2.133}]}]}